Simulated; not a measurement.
{"formula": "Ti3NbN4", "space_group": "Pm-3m", "property": "relaxed structure and formation energy", "method": {"name": "r²SCAN", "program": "dft", "known_error": "On compounds other than oxides and halides in our tests, it missed measured formation enthalpies by 0.06 eV per atom and volumes by 1.6% on average. Its competing phases and elements may have used one too. Put on one zero, their energies agreed within 0.13 meV per atom in nine of ten, but about one magnetic run in fifty ended in another state."}, "notes": ["A learned potential took the relaxation's first steps, and DFT finished it. No distortion of lower symmetry was looked for, except any that an order of spins or orbitals brings, so the crystal may be unstable against one.", "The hull is built from a list of measured and predicted phases of these elements, in the same method. Most of those were relaxed by a learned potential and then loosely by DFT, which in a few left the potential's cell as it was.", "In our tests the cohesive energies of 22 transition metals missed by 0.4 eV per atom on average, and a compound carries its elements' errors in proportion.", "The states at the Fermi level are averaged over about 0.1 eV.", "A label such as N1 counts that element's sites, in the structure's order.", "The formation energy is relative to ω-Ti (lower in r²SCAN than its usual form), bcc Nb and N₂ molecules.", "Our list of phases has no other structure of this formula, so none was compared."], "structure": {"cell": {"a": 4.285}, "sites": [["Ti", "3c", 0, 0.5, 0.5], ["Nb", "1a", 0, 0, 0], ["N", "1b", 0.5, 0.5, 0.5], ["N", "3d", 0.5, 0, 0]], "relaxed_in": "r²SCAN", "before_relaxation": {"source": "an ordered model of a disordered alloy, made by putting other elements into a structure from the Materials Project or the Crystallography Open Database and relaxing it with the learned potential PET-OMat", "space_group": "Pm-3m", "cell": {"a": 4.312}, "sites": [["Ti", "3c", 0, 0.5, 0.5], ["Nb", "1a", 0, 0, 0], ["N", "1b", 0.5, 0.5, 0.5], ["N", "3d", 0.5, 0, 0]]}}, "values": {"formation_energy_eV_per_atom": -1.731, "energy_above_hull_meV_per_atom": 61, "cohesive_energy_eV_per_atom": 6.69, "band_gap_eV": 0.0, "states_at_fermi_level_per_eV_per_atom": 0.43, "unenhanced_sommerfeld_coefficient_mJ_per_K2_per_mol_of_atoms": 1.01, "density_g_per_cm3": 6.17, "volume_Å3_per_atom": 9.84, "magnetic_order": "none", "dimensions_of_bonding": 3, "is_polar": false, "nearest_neighbours_Å": {"Nb–N": 2.14, "Ti–N": 2.14}, "neighbours": {"Ti": "6 N at 2.14 Å, 8 Ti at 3.03 Å and 4 Nb at 3.03 Å [TiN₆ octahedron]", "Nb": "6 N at 2.14 Å and 12 Ti at 3.03 Å [NbN₆ octahedron]", "N1": "6 Ti at 2.14 Å", "N2": "4 Ti at 2.14 Å and 2 Nb at 2.14 Å"}, "lowest_mixture_of_other_formulas": [{"formula": "TiN", "space_group": "Fm-3m", "share_of_atoms": 0.75, "formation_energy_eV_per_atom": -1.943, "structure_is_from": "the Materials Project"}, {"formula": "NbN", "space_group": "P-62m", "share_of_atoms": 0.25, "formation_energy_eV_per_atom": -1.338, "structure_is_by_analogy": true}], "energy_above_that_mixture_meV_per_atom": 61}, "notes_on_the_results": {"notes": ["No lower state came from starting with parallel or opposed spins."]}, "run_times": {"relaxation_and_ground_state": ["The learned potential PET-MAD, first guess at the structure, which DFT may not use (8 atoms): 12 s on 4 vCPUs (AMD EPYC).", "r²SCAN single point, 11 runs: from 5 s (8 atoms, 500 k-points, light settings) to 28 s (16 atoms, 216 k-points, spin-polarised, light settings) on 4 vCPUs (AMD EPYC), summing to 1.9 min.", "r²SCAN relaxation (8 atoms, 500 k-points, 5 steps): 8 s on 4 vCPUs (AMD EPYC).", "r²SCAN single point with band energies (8 atoms, 9×9×9 k-mesh, bands at 118 k-points): 11 s on 4 vCPUs (AMD EPYC).", "Together these used 9.7 vCPU-minutes."]}}